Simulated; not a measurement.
{"formula": "Fr3KTe2O8", "space_group": "P-3m1", "property": "spin–orbit splittings at the band edges", "method": {"name": "r²SCAN with spin–orbit coupling", "program": "dft", "known_error": "In our tests on 11 semiconductors with no atom heavier than tellurium, r²SCAN's split-off energies were typically 5% under the measured ones (in Carrier and Wei, arXiv:cond-mat/0403409), while its gaps are usually too narrow, and its spin splittings have had only one test against measurement (Sakano et al., arXiv:1205.3005)."}, "notes": ["The bands, and so the gap, were made self-consistent with spin–orbit coupling, with no atom moved.", "The crystal has an inversion, which with time reversal keeps every level twofold, so no band's spins are split.", "The remaining notes are on the crystal's structure and ground state.", "Nearly all the compounds of Fr from which the hull is built are copies of like elements' compounds, so a missing competing phase is likelier than usual.", "The gap in r²SCAN is typically 20 to 30% too narrow, by our tests."], "values": {"r²SCAN_gap_without_the_coupling_eV": 3.53, "r²SCAN_gap_with_the_coupling_eV": 3.5, "valence_top_at": "Γ", "conduction_bottom_at": "Γ", "valence_spin_splitting_meV": 0, "valence_spin_splitting_coefficient_α_eV_Å": 0, "conduction_spin_splitting_meV": 0, "conduction_spin_splitting_coefficient_α_eV_Å": 0}, "structure": {"cell": {"a": 6.649, "c": 8.552}, "sites": [["Fr", "1a", 0, 0, 0], ["Fr", "2d", "1/3", "2/3", 0.3317], ["K", "1b", 0, 0, 0.5], ["Te", "2d", "1/3", "2/3", 0.7778], ["O", "2d", "1/3", "2/3", -0.0102], ["O", "6i", 0.1854, 0.8146, 0.7001]], "relaxed_in": "r²SCAN", "starting_structure": "a guess, made by putting other elements into another crystal's structure, with its cell estimated from like compounds, by learned potentials and a fit to DFT's volumes"}, "ground_state": {"method": "r²SCAN", "program": "dft", "energy_above_hull_meV_per_atom": 2, "magnetic_order": "none"}, "notes_on_the_results": {"notes": ["Without the coupling, neither edge is a threefold level that lies clear of the other bands, so no split-off energy is given."]}, "run_times": {"this_property": ["r²SCAN+SOC single point with band energies (14 atoms, 36 k-points, with a search for the band edges over many further k-points): 3.4 min on 16 vCPUs (Intel Xeon)."]}}